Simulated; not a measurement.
{"formula": "TiS3", "space_group": "P2_1/m", "property": "an insulator's gap by GW with its levels iterated, and r²SCAN's screening held", "method": {"name": "evGW₀, starting from the crystal as relaxed in r²SCAN+rVV10", "program": "VASP 6.6.1; our DFT code", "as_run": ["evGW₀, by VASP on top of our DFT code's G₀W₀, on the structure that r²SCAN+rVV10 relaxed in our DFT code, without spin–orbit coupling or phonons. The levels in G are iterated, while the orbitals and the screening stay r²SCAN's."], "by_quantity": ["band gap, least direct gap: evGW₀"], "in_general": "The quasiparticle levels are put back into the Green's function until they reproduce themselves, while the orbitals and the screening stay r²SCAN's. That suits s and p semiconductors, and fails where r²SCAN's bands are poor. Spin–orbit coupling and phonons are left out. On nine simple solids it missed measured gaps, with phonons' effect removed, by 0.1 eV on average and 0.4 at worst. Our DFT code calculates the first step and VASP the further cycles. Our own scripts extrapolate the first step in plane waves and k-points, add the cycles' change, and interpolate onto denser bands."}, "notes": ["evGW₀, by VASP on top of our DFT code's G₀W₀, on the structure that r²SCAN+rVV10 relaxed in our DFT code, without spin–orbit coupling or phonons. The levels in G are iterated, while the orbitals and the screening stay r²SCAN's."], "structure": {"cell": {"a": 4.996, "b": 3.402, "c": 8.818, "beta": 97.44}, "sites": [["Ti", "2e", 0.2155, 0.25, 0.3476], ["S", "2e", 0.0293, 0.25, 0.822], ["S", "2e", 0.6227, 0.25, 0.8254], ["S", "2e", 0.7381, 0.25, 0.4498]], "relaxed_in": "r²SCAN+rVV10", "starting_structure": "a measured one from the Crystallography Open Database"}, "values": {"band_gap_by_evGW₀_in_eV": 1.29, "least_direct_gap_by_evGW₀_in_eV": 1.32}, "notes_on_the_results": {"notes": ["Band gap by evGW₀: 1.29 eV, indirect, from Γ to the zone-boundary point k = (0, 0, 0.5). The least direct gap is 1.32 eV, at the zone-boundary point k = (0, 0, 0.5). Other k-points, in another valley or along a flat band, lie so near an edge in energy that whether the gap is direct is too close to tell. Here k is in the reciprocal axes of the conventional cell.", "Between the two edge states r²SCAN gives a gap of 0.50 eV, one step of GW from it gives 1.12 and evGW₀ gives 1.29.", "One step keeps only the share Z of the correction, 0.73 at the top and 0.71 at the bottom, and iterating the levels restores part of the rest.", "Convergence: the first step is our DFT code's, extrapolated in its k-mesh and basis, with a remainder that is fitted to higher cutoffs in small cells. What the cycles add to it is VASP's, on 16 k-points with the screening cut off at 100 eV. The numerical error is about ±0.08 eV, its largest part from the first step's extrapolations."], "on_the_method": {"caveats": ["The numerical error is about ±0.08 eV, its largest part from the first step's extrapolations."], "uncertainty_of_the_calculation": {"band gap": "0.08 eV"}}}, "run_times": {"this_calculation": ["Our DFT code, G₀W₀@r²SCAN quasiparticle energies with their ground state, 5 runs (8 atoms): from 23 s (4 k-points, 368 bands, 100 eV screening cutoff) to 7.1 min (50 k-points, 368 bands, 100 eV screening cutoff) on 4 vCPUs (Intel Xeon), summing to 16 min.", "Our DFT code, G₀W₀@r²SCAN quasiparticle energies with their ground state (8 atoms, 112 k-points, 368 bands, 100 eV screening cutoff): 6.9 min on 16 vCPUs (AMD EPYC).", "Our DFT code, r²SCAN+rVV10 single point with band energies, 2 runs (8 atoms, 150 k-points): 11 s (bands at 2 k-points) and 15 s (bands at 53 k-points) on 4 vCPUs (Intel Xeon)."]}}